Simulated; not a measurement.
{"formula": "Y2S3", "space_group": "Pnma", "property": "point defect", "of": {"defect": "Cl on S's site", "site": ["S", "4c", 0.273, 0.25, 0.1949]}, "method": {"name": "r²SCAN supercell at one k-point, searched from several starting structures in PBEsol, corrected for its size, and set against HSE06's band edges", "program": "VASP 6.6.1, with our DFT code for the band edges and the permittivity, and pydefect 0.10.1 for the correction"}, "notes": ["Charges from +1 to −1 were calculated, in a supercell of 60 atoms whose images lie 10.5 Å apart. There, at one mean-value k-point, away from Γ, VASP relaxed twelve defect structures with PBEsol, and then, with r²SCAN, the best at each charge that the defect held. A relaxation stops, often at its first step in the second functional, once it is predicted to gain under 4 meV more in the first or 8 meV in the second, and that gain is counted. One that runs out of steps may have up to 50 meV left. The size correction (after Kumagai and Oba) uses a static permittivity of 16.5 to 18.2 by axis. Of three sites it is on the one that is lowest at a charge of +1, by 0.45 and 0.46 eV in PBEsol. Its other charges were started only there, and on another site its levels may differ.", "Cl₂ is taken as no richer than at 1000 K and 1 bar, and all else is at 0 K.", "Only the nearest neighbours are listed, so longer bonds may be left out.", "The remaining notes are on the crystal's structure and ground state.", "A real form can lie above another if it is made at high pressure or temperature. DFT can also misrank two forms, as r²SCAN puts rutile above anatase, and hcp Co above bcc."], "caution": "Some of these results are doubtful; see the notes after them.", "structure": {"cell": {"a": 10.638, "b": 3.872, "c": 10.512}, "sites": [["Y", "4c", 0.0099, 0.25, 0.1869], ["Y", "4c", 0.1916, 0.25, 0.5046], ["S", "4c", 0.1188, 0.25, 0.9445], ["S", "4c", 0.273, 0.25, 0.1949], ["S", "4c", 0.4535, 0.25, 0.8729]], "relaxed_in": "r²SCAN", "starting_structure": "a calculated one from the Materials Project"}, "values": {"host_band_gap_eV": 1.45, "stable_charges": [1, 0], "transition_levels": [{"charges": "+1/0", "above_valence_band_eV": 1.43, "below_conduction_band_eV": 0.02, "kind": "shallow donor"}], "formation_energy_with_fermi_level_at_valence_band_top_eV": {"+1": -1.71, "0": -0.28}, "formation_energy_with_fermi_level_in_mid_gap_eV": -0.98, "growth_for_these_energies": {"favours_the_defect": "most", "chemical_potentials_from_elements_at_0_K_eV": {"Cl": -2.69, "S": -2.24}, "in_equilibrium_with": ["solid Y₁₅S₂₂ (structure by analogy)", "solid YSCl (structure by analogy)"]}}, "ground_state": {"method": "r²SCAN", "program": "our DFT code", "energy_above_hull_meV_per_atom": 17, "magnetic_order": "none"}, "notes_on_the_results": {"notes": ["Its formation energy is below zero at every Fermi level, so either the crystal takes up this defect in bulk, or a competing phase that would limit it isn't listed.", "Aligned by the mean electrostatic potential, HSE06's valence-band top lies 0.37 eV below r²SCAN's, and its conduction-band bottom 0.08 eV above r²SCAN's, whose gap is 1.00 eV with the supercell's settings. Unless it is said below, a deep level stays put while those edges move, so its depth changes by that edge's shift.", "The level (+1/0) is shallow: no deeper state of its electron was found by a search that began in PBEsol, and a hydrogen-like model with a calculated band mass of 0.47 free-electron masses binds it by roughly 0.022 eV.", "At a charge of +1, it has 4 Y at 2.86 to 2.99 Å and 5 S at 3.05 to 3.46 Å, where S had 5 Y at 2.80 to 3.37 Å and 5 S at 3.10 to 3.57 Å (of which 1 Y is now 3.58 Å away).", "At a charge of −1 the extra electrons spread widely from each of the search's usual starting structures that settled in PBEsol, whose conduction band lies too low. So four distorted starting structures were relaxed again at a k-point where that band lies 0.82 eV higher. None gave a settled structure with those electrons localised in the gap. A DX centre isn't ruled out.", "The remaining notes are on the crystal's structure and ground state.", "The crystal lies 17 meV per atom above another structure of this formula, one built by analogy with a form of Tm₂S₃, in space group Ia-3.", "Another structure of this formula, a measured one (COD 4030479) in space group P2_1/m, lies 7 meV per atom below the crystal.", "At its size, the gap in r²SCAN is typically 20 to 40% too narrow, by our tests, and can be under half the real one."], "on_the_method": {"known_error": "Twenty donors' levels were 0.15 eV from measured ones on average, but the seven deeper than 0.1 eV were 0.4 off and the worst 1.4; formation energies were 0.5 eV off for Schottky and Frenkel pairs, nearly all in halides, and a like calculation of neutral oxygen vacancies was 0.8 eV off."}}, "run_times": {"this_property": ["Our DFT code, r²SCAN single point (20 atoms, 24 k-points): 11 s on 4 vCPUs (Intel Xeon).", "Our DFT code, HSE06 single point (20 atoms, 32 k-points): 57 s on 32 vCPUs (Intel Xeon).", "Our DFT code, r²SCAN single point with band energies (20 atoms, 48 k-points, bands at 4 k-points): 18 s on 4 vCPUs (Intel Xeon).", "Our DFT code, r²SCAN DFPT Γ-point phonons, permittivity and Born charges with their ground state (20 atoms, 72 k-points, further k-points of its own for the field's response): 2.7 min on 16 vCPUs (AMD EPYC).", "pydefect, finite-size charge corrections, 11 runs: 2 to 3 s each on 4 vCPUs, summing to 23 s.", "Its runs, timed or not, include those on the perfect crystal, and any on an element, but not those behind its hull of competing phases."]}}